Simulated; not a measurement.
{"formula": "SrCuGa3", "space_group": "Cmcm", "property": "optical response and colour of a metal", "method": {"name": "r²SCAN", "program": "dft", "known_error": "In our tests on 21 metals, its reflectance near 633 nm missed the measured one by 4 percentage points in the median, but by 19 to 28 in copper, TiN and AuAl₂, and in an earlier test by 38 in VN."}, "notes": ["The spectrum is that of independent particles, without local fields or spin–orbit coupling. The free electrons' damping isn't calculated, but taken as 0.1 eV. The transitions between bands are smeared by 0.1 eV, and their lifetimes, which would smooth peaks and dips, are left out.", "A reflectance is a flat surface's at normal incidence, and the colour is that of its mirror reflection in daylight. They and ε are means over polarisations. The film is free-standing and has that mean ε, and the sunlight is AM1.5G. The sphere is far smaller than the wavelength, and a value for a range is a mean over photon energy. The dip is the lowest clear local minimum from 390 to 750 nm, and its place is only rough.", "r²SCAN puts the filled d bands of Cu too high, so any transitions from them begin too low, in a true metal by some tenths of an eV.", "The lowest plasmon is taken as the first energy at which ε₁ rises through zero with an ε₂ under 2, or under 5 if that zero is sharp. The strongest peak of energy loss can lie far higher. Over 8 eV ε₁ often grazes zero, so the plasmon can be many eV wide, and another zero could have counted. Its energy hasn't been tested against measurement."], "structure": {"cell": {"a": 6.096, "b": 10.634, "c": 6.05}, "sites": [["Sr", "4c", 0, 0.2493, 0.25], ["Cu", "4c", 0, 0.6252, 0.25], ["Ga", "4c", 0, 0.8574, 0.25], ["Ga", "8e", 0.2569, 0, 0]], "relaxed_in": "r²SCAN", "starting_structure": "a calculated one, made by putting other elements into a structure from the Materials Project or the Crystallography Open Database and relaxing it with the learned potential PET-OMat"}, "values": {"unscreened_plasma_energy_of_free_electrons_eV": 5.75, "least_unscreened_plasma_energy_over_polarisations_eV": 5.2, "polarisation_of_plasmon_and_onset": "along c", "lowest_plasmon_eV": 12.77, "interband_onset_eV": null, "reflectance_percent": {"450 nm": 51, "550 nm": 56, "633 nm": 64, "650 nm": 65}, "permittivity_at_633_nm": {"ε1": -12, "ε2": 16}, "dip_in_reflectance": {"wavelength_nm": 420, "reflectance_percent": 49}, "interband_ε2": {"0.5 eV": 56, "0.75 eV": 32, "1 eV": 29, "1.25 eV": 22, "1.5 eV": 22, "2 eV": 15, "3 eV": 12, "5 eV": 5.5}, "plasmonic_quality_−ε1/ε2_at_633_nm": 0.71, "colour_CIELAB": {"L*": 80, "a*": 3, "b*": 7, "C*": 7}, "sunlight_absorbed_by_an_opaque_piece_percent": 34, "daylight_through_a_10_nm_film_percent": 32, "width_of_hyperbolic_range_eV": 0.0, "absorption_of_a_small_sphere_in_water_um2_per_um3": {"400 to 700 nm": 19, "700 to 1350 nm": 5.1}, "mean_interband_ε2_from_800_to_2500_nm": 30}, "ground_state": {"method": "r²SCAN", "program": "dft", "energy_above_hull_meV_per_atom": 5, "magnetic_order": "none"}, "notes_on_the_results": {"notes": ["The free electrons' plasma energy is 5.75 eV (5.7 along a, 5.2 along b and 6.3 along c). The plasmon is given for light polarised along c, where the crystal conducts best. With the transitions between bands, the lowest plasmon lies at 12.77 eV, where that polarisation's ε₁ rises through zero and ε₂, with the free electrons' part, is 0.35.", "Up to 8 eV, the mean ε₂ of the transitions between bands has a local peak of 13 at 3.2 eV. For light polarised along c, the ε₂ of the transitions between bands is already over 1 at 0.3 eV, the lowest energy that is looked at, so no onset is given. A clear window, in which it stays under 1 just above the plasmon, is looked for only where the plasmon lies under 5 eV.", "At 633 nm, by axis, ε is −16 + 21i along a, −3.7 + 7.8i along b and −15 + 21i along c. Depending on the polarisation, it reflects 72% along a, 51% along b and 71% along c, a contrast of 21 points.", "The absorption of a small sphere of it in water has no strong, clear peak between 0.5 and 5 eV, but rises to 95 μm² per μm³ by 5 eV. The sphere's plasmon needs ε₁ near −3.5 and a small ε₂.", "From 2.15 eV to 3.18 eV, ε₁ is negative for one polarisation and positive for another. But to count as hyperbolic it has to be larger in size than ε₂ in both, and no such range is 0.05 eV wide. Within that stretch it comes nearest at 2.40 eV, where ε is −9.1 + 10i along a, 4.7 + 9.2i along b and −8.3 + 12i along c."]}, "run_times": {"this_property": ["r²SCAN single point with independent-particle optics (10 atoms, 300 k-points, 137 bands, k·p interpolation between the k-points): 2.2 min on 4 vCPUs (AMD EPYC)."]}}